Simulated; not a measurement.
{"formula": "SrPt5", "space_group": "P6/mmm", "property": "phonon spectrum", "method": {"name": "harmonic phonons by finite displacements in r²SCAN", "program": "The DFT code for the forces and phonopy 4.13 for the interpolation, with our own scripts for the force constants and sums", "known_error": "In our tests on crystals that r²SCAN makes metals without moments, the entropy at 298 K was typically 2% from the measured one and at worst 13% too low (13 crystals), the highest optical frequency at Γ, without any longitudinal shift, typically 4% and at worst 14% (14), and the zone's boundary wasn't tested."}, "notes": ["The force constants are from frozen waves at 6 distinct wavevectors, on a superlattice that is at least 10 Å across.", "The electrons are smeared by 0.15 eV, which weakens any anomaly that comes from the Fermi surface.", "The sums over the modes are given whether or not the crystal survives to each temperature, and leave out anharmonicity, thermal expansion and the electrons' part.", "The k-points can move a metal's low modes far: in our tests a denser mesh raised one by half in one metal, and made a large imaginary one real in another.", "An instability that the Fermi surface causes between the calculated wavevectors could be missed, as could a weak one to a uniform strain.", "The Debye temperature is that of a Debye spectrum with the same mean frequency, and can lie far from the usual one, which rests on the sound waves.", "The dispersion's lines are in the reciprocal axes of the conventional cell, and run from Γ up to the wave that doubles the primitive cell. A point with * is interpolated, which is least sure for the lowest branches, and can make a real mode imaginary.", "The values leave out spin–orbit coupling."], "structure": {"cell": {"a": 5.447, "c": 4.362}, "sites": [["Sr", "1a", 0, 0, 0], ["Pt", "2c", "1/3", "2/3", 0], ["Pt", "3g", 0.5, 0, 0.5]], "relaxed_in": "r²SCAN", "starting_structure": "a measured one from the Crystallography Open Database"}, "values": {"has_imaginary_modes": false, "highest_frequency_cm-1": 230, "optical_frequencies_at_gamma_cm-1": [64, 72, 82, 82, 100, 100, 129, 129, 140, 140, 149, 165, 165, 203, 207], "frequencies_at_zone_boundary_cm-1": {"L": [30, 63, 68, 75, 79, 83, 95, 104, 125, 128, 130, 135, 136, 147, 157, 163, 192, 214], "M": [48, 63, 67, 73, 75, 80, 88, 91, 95, 98, 128, 144, 147, 152, 162, 179, 190, 194], "A": [57, 57, 66, 66, 75, 84, 84, 97, 130, 130, 150, 150, 152, 152, 153, 153, 162, 230]}, "dispersion_cm-1": {"(ζ, 0, 0)": {"ζ = 0": [0, 0, 0, 64, 72, 82, 82, 100, 100, 129, 129, 140, 140, 149, 165, 165, 203, 207], "ζ = 1/8*": [16, 20, 32, 64, 72, 83, 84, 97, 98, 123, 129, 141, 142, 155, 163, 164, 202, 205], "ζ = 1/4*": [32, 39, 61, 66, 71, 85, 87, 89, 93, 113, 128, 143, 145, 159, 163, 165, 200, 200], "ζ = 3/8*": [44, 55, 67, 71, 76, 85, 87, 88, 90, 103, 128, 144, 147, 154, 162, 175, 193, 196], "ζ = 1/2": [48, 63, 67, 73, 75, 80, 88, 91, 95, 98, 128, 144, 147, 152, 162, 179, 190, 194]}, "(ζ, ζ, 0)": {"ζ = 0": [0, 0, 0, 64, 72, 82, 82, 100, 100, 129, 129, 140, 140, 149, 165, 165, 203, 207], "ζ = 1/6*": [37, 45, 65, 67, 74, 83, 87, 89, 92, 109, 128, 142, 146, 156, 163, 168, 197, 199], "ζ = 1/4*": [52, 61, 67, 70, 75, 82, 83, 93, 96, 97, 128, 140, 148, 151, 167, 179, 188, 194], "ζ = 1/3*": [61, 64, 68, 68, 81, 81, 82, 82, 95, 103, 128, 137, 149, 149, 177, 177, 187, 187], "ζ = 1/2": [48, 63, 67, 73, 75, 80, 88, 91, 95, 98, 128, 144, 147, 152, 162, 179, 190, 194]}, "(0, 0, ζ)": {"ζ = 0": [0, 0, 0, 64, 72, 82, 82, 100, 100, 129, 129, 140, 140, 149, 165, 165, 203, 207], "ζ = 1/8*": [20, 20, 48, 70, 71, 84, 84, 90, 90, 135, 135, 141, 141, 147, 163, 163, 201, 212], "ζ = 1/4": [41, 41, 72, 73, 73, 81, 86, 86, 88, 142, 143, 143, 144, 144, 160, 160, 194, 221], "ζ = 3/8*": [58, 58, 61, 61, 74, 86, 86, 93, 114, 134, 148, 148, 148, 148, 156, 156, 177, 228], "ζ = 1/2": [57, 57, 66, 66, 75, 84, 84, 97, 130, 130, 150, 150, 152, 152, 153, 153, 162, 230]}}, "density_of_states": {"bin_width_cm-1": 20, "percent_of_modes": [0, 2, 9, 19, 16, 5, 14, 19, 6, 6, 4, 1]}, "mean_frequency_cm-1": 116, "mean_frequency_by_element_cm-1": {"Sr": 116, "Pt": 116}, "debye_temperature_of_the_mean_frequency_K": 223, "widest_gap_cm-1": 0, "zero_point_energy_meV_per_atom": 21.6, "vibrational_free_energy_meV_per_atom": {"50 K": 21, "100 K": 14, "200 K": -12, "298 K": -50, "600 K": -212, "1000 K": -486}, "vibrational_entropy_J_per_K_mol_atoms": {"50 K": 6.5, "100 K": 17.4, "200 K": 32.5, "298 K": 42.0, "600 K": 59.2, "1000 K": 71.9}, "isochoric_heat_capacity_J_per_K_mol_atoms": {"50 K": 11.5, "100 K": 19.5, "200 K": 23.3, "298 K": 24.2, "600 K": 24.8, "1000 K": 24.9}, "isochoric_specific_heat_at_298_K_J_per_g_K": 0.137, "mean_on_site_force_constant_N_per_m": {"Sr": 77, "Pt": 183}, "rms_displacement_along_one_axis_at_298_K_Å": {"Sr": 0.098, "Pt": 0.074}, "rms_displacement_along_one_axis_at_0_K_Å": {"Sr": 0.044, "Pt": 0.03}, "rms_displacement_by_axis_at_298_K_Å": {"Sr": {"c": 0.123, "perpendicular to c": 0.083}, "Pt": {"c": 0.062, "perpendicular to c": 0.078}}}, "ground_state": {"method": "r²SCAN", "program": "dft", "energy_above_hull_meV_per_atom": 0, "magnetic_order": "none"}, "notes_on_the_results": {"notes": ["The zone's boundary is listed only where a wave doubles the cell. The softest mode there has 91% of its kinetic energy on Pt. Pt moves furthest.", "The spectrum has no gap wider than 6 cm⁻¹."]}, "run_times": {"this_property": ["r²SCAN single point (6 atoms, 1,200 k-points): 14 s on 4 vCPUs (AMD EPYC).", "r²SCAN single point, 20 runs: from 25 s (6 atoms, 1,200 k-points) to 3.0 min (24 atoms, 300 k-points) on 16 vCPUs, summing to 23 min.", "phonopy, phonon spectrum and thermal properties from given force constants (6 atoms): 2 s on 4 vCPUs (AMD EPYC).", "phonopy, phonon density of states from given force constants (6 atoms): 2 s on 4 vCPUs (AMD EPYC).", "phonopy, phonon dispersion from given force constants (6 atoms): 2 s on 4 vCPUs (AMD EPYC).", "Together these used 6.1 vCPU-hours."]}}